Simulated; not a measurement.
{"fragment": "Co(CH2CHCH2)(CO)3", "formula": "CoC6H5O3", "face": "Co(0001)", "about": "Part of a network of reactions for the thermal atomic layer deposition of Co on itself. The slab was cut from the crystal at rev-vdW-DF2's lattice (a = 2.478, c = 4.003 Å), and is 6.0 Å thick, with its lowest 50% of atoms held. It's a magnet in rev-vdW-DF2, with up to 1.7 μB on an atom, and the learned potentials that proposed its structures take no spin. In rev-vdW-DF2's tests of this slab with Cl, CO and an adatom, a finer k-mesh than the energies' moved an energy of adsorption by up to 0.02 eV (1.2%), a wider cell (where the site was the same) by 0.01 eV (0.7%), and more held layers by 0.02 eV (0.9%), where the percentages are of those energies' mean size. r²SCAN+rVV10 makes the clean slab a stronger magnet than rev-vdW-DF2 does (1.80 μB an atom against 1.67), and can stand apart on it: counted from CH₄ and H₂, it puts a C atom 0.67 eV higher, against at most 0.13 on the pure metals without spin.", "method": "Plane-wave PAW DFT. rev-vdW-DF2 made the structures and vibrations, from starts that learned potentials proposed, and r²SCAN+rVV10, optB88-vdW and RPBE are single points on those structures. optB88-vdW is close kin to rev-vdW-DF2, so their agreement shows little, and RPBE has no dispersion, so it binds large fragments too weakly. A star marks what is adsorbed. Each fragment is alone in its cell on a clean face, where a film that grows is crowded and rough. Energies are electronic, with no zero-point energy unless they say so. The slab is Co100, with its lowest 50 atoms held, in a cell of 1.33 nm² by 22.5 Å, with a dipole correction. Its k-mesh is 2×2 shifted for structures and 2×2 shifted for energies, which are extrapolated from a Gaussian smearing of 0.2 eV. Each energy had a search for lower electronic states. rev-vdW-DF2's also tested for a magnet, and the other methods have spin only where it found one. Free molecules and solids were relaxed in rev-vdW-DF2 too, in cells and meshes of their own, and each method has one cutoff for them and the slab. Atoms count as bonded within 1.22 times the sum of their covalent radii plus 0.1 Å, and hollows of different stacking aren't told apart. Wavenumbers are with the slab held still, so by the reduced mass the stretch of a bond to one of its atoms is too low, by up to about half where that atom is much the lighter.", "search": "The learned potential PET-MAD relaxed 112 starts, which were made by bringing the free molecule down onto the face, and as that could put its centre on the slab, 72 more that were docked. It then tried 96 changes to the lowest. Another learned potential relaxed 144 more starts. DFT relaxed 5 of the proposed structures. Its state came from none of those searches' starts, but from a second search or a saddle's descent.", "known_errors": ["Against 9 binding energies of H, O and small molecules on Ru, Rh and Ir, derived from measurements, the mean absolute error was 0.33 eV (29% of the mean size) in rev-vdW-DF2, 0.49 (43%) in r²SCAN+rVV10, 0.33 (29%) in optB88-vdW and 0.29 (25%) in RPBE. In rev-vdW-DF2, all of them were too strong. RPBE's error is mostly that of NH₃ and two alkanes, which it binds too weakly or not at all. In rev-vdW-DF2, 7 differences between them of over 0.2 eV (0.61 on average) were 25% off, and 100% had the right sign. So rev-vdW-DF2 missed our pass mark (0.2 eV and 25%, with differences under 50% off and 85% right in sign). Trends between faces are barely tested. No measured case had a halogen, a precursor or a large ligand, or was on Mo or a compound.", "In all 26 whole reactions that were checked against tabulated enthalpies (of metal halides, carbonyls and RuO₄), all four methods put the way from the gaseous precursor to the film too far uphill, by a mean 1.6 to 1.9 eV a molecule (47% to 57% of the mean size). Their spread doesn't show this error, and how it's shared among the steps is unknown.", "A random 75 early fragments were searched again, about three times as hard and from another seed. In rev-vdW-DF2 that found a state over 0.1 eV lower (3% of a mean formation energy) in 6 of them, by at most 0.8 eV. The larger ones among them had had about 50 to 65 starts on PET-MAD, where later ones have 112."], "first_starts_that_became_something_else_on_PET-MAD": {"Co(CH2CCH2)(CO)3* + H*": 16, "Co(CH2CHCH2)(CO)2* + CO*": 9, "Co(CH2CHCH)(CO)3* + H*": 4, "Co(CO)3* + CHCHCH* + 2 H*": 2, "others": 8}, "adsorption_energy_eV": {"reaction": "Co(CH2CHCH2)(CO)3(g) → Co(CH2CHCH2)(CO)3*", "rev-vdW-DF2": -2.64, "r²SCAN+rVV10": -2.75, "optB88-vdW": -2.46, "RPBE": -0.22, "range": "2.53 eV, 125% of their mean size (0.29 eV without RPBE)", "signs": "agree"}, "formation_energy_eV": {"reaction": "Co(solid) + 6 CH4(g) + 3 H2O(g) → Co(CH2CHCH2)(CO)3* + 12.5 H2(g)", "rev-vdW-DF2": 6.41, "r²SCAN+rVV10": 7.67, "optB88-vdW": 6.27, "RPBE": 9.4, "range": "3.13 eV, 42% of their mean size (1.40 eV without RPBE)", "signs": "agree"}, "desorption": {"about": "Whole, by detailed balance with an ideal gas, assuming that every collision sticks with no barrier, on 15 sites a nm². It may react sooner. The adsorbate's atoms vibrate harmonically on a rigid slab, with imaginary modes and those under 50 cm⁻¹ raised to that, which understates the entropy of what is loosely bound.", "°C": [200, 300, 400], "rev-vdW-DF2_zero_point_change_on_adsorbing_eV": -0.13, "free_energy_of_adsorption_at_10_Pa_eV": {"rev-vdW-DF2": [-1.26, -0.96, -0.66], "r²SCAN+rVV10": [-1.37, -1.07, -0.77], "optB88-vdW": [-1.08, -0.78, -0.48]}, "log10_rate_constant_per_s": {"rev-vdW-DF2": [-9.7, -4.7, -1.2], "r²SCAN+rVV10": [-10.8, -5.7, -2.0], "optB88-vdW": [-7.8, -3.1, 0.1], "range": [3.0, 2.6, 2.1]}, "unbound_at_this_structure_or_too_weakly_bound_for_a_rate_in": ["RPBE"]}, "in_rev-vdW-DF2": {"bonded": "Co to 3 Co; C to 1 Co; C to 3 Co (×3); O to 1 Co", "bonds_to_the_slab_Å": {"Co1–Co(s)": [2.41, 2.55, 2.79], "C5–Co(s)": [2.32], "C7–Co(s)": [2.12, 2.17, 2.18], "C12–Co(s)": [1.91, 1.92, 1.96], "C14–Co(s)": [1.87, 2.25, 2.35], "O15–Co(s)": [2.14]}, "own_bonds_Å": {"Co1–C2": 2.03, "C2–C5": 1.42, "C5–C7": 1.47, "Co1–C10": 1.76, "C10–O11": 1.15, "Co1–O13": 2.21, "C12–O13": 1.23, "Co1–C14": 1.83, "C14–O15": 1.23}, "bader_charge_e": -1.18, "bader_charges_e": {"Co1": 0.59, "C2": -0.1, "C5": -0.11, "C7": -0.33, "C10": 0.97, "O11": -1.1, "C12": 0.42, "O13": -1.07, "C14": 0.47, "O15": -1.1}, "work_function_eV": {"clean": 5.22, "with_it": 5.02}, "d_band_centre_of_the_bonded_atoms_when_clean_eV": -1.39, "moment_of_the_cell_μB": {"clean": 165.6, "with_it": 162.59}, "largest_move_of_a_slab_atom_Å": 0.2, "wavenumbers_cm-1": "51 51 61 105 112 146 158 169 195 213 222 242 254 278 322 336 338 375 422 431 449 466 481 498 569 669 738 871 923 937 1016 1079 1162 1193 1251 1360 1439 1501 1520 2004 2565 2653 3009 3040 3095", "poses_and_their_eV_above_it_on_the_structures_mesh": [["Co to 3 Co; C to 1 Co; C to 3 Co (×3); O to 1 Co", 0.0], ["Co to 2 Co; C to 1 Co (×2); C to 3 Co; C to 2 Co; O to 1 Co", 0.13], ["Co to 3 Co; C to 2 Co (×2); H to 1 Co; O to 1 Co (×2); C to 3 Co", 0.13]], "structure_Å": "Co1 0.00 0.00 2.07; C2 0.74 -1.34 3.41; H3 -0.02 -2.11 3.58; H4 1.02 -0.77 4.30; C5 1.79 -1.61 2.49; H6 2.72 -1.05 2.62; C7 1.88 -2.84 1.69; H8 2.86 -3.38 1.92; H9 1.04 -3.55 1.94; C10 -0.92 0.90 3.26; O11 -1.54 1.48 4.04; C12 1.82 1.52 1.27; O13 1.71 1.34 2.48; C14 -1.49 -0.95 1.59; O15 -2.53 -1.34 2.13; Co(s) -0.59 -1.37 0.00; Co(s) -1.76 0.82 0.06; Co(s) 0.67 0.83 -0.09; Co(s) 1.83 -1.35 0.18; Co(s) 0.65 -3.52 0.03; Co(s) 3.15 -3.47 0.04; Co(s) 3.16 0.81 0.03; Co(s) 1.91 2.98 0.05; Co(s) -3.10 -1.36 0.06"}, "doubts": ["Some of these results are doubtful; see the notes after them."], "notes_on_the_results": {"doubts": ["It has a ligand that touches its Co only by another atom than the usual C, which is 2.51 Å away.", "It changes the cell's moment by -3.0 μB in rev-vdW-DF2, but by +0.1 in r²SCAN+rVV10, so their magnetic states may differ."]}, "run_times": ["a search for a fragment's poses with the learned potential PET-MAD (115 atoms): 2,451 s on 16 vCPUs (AMD EPYC).", "relaxations with a learned potential, and not DFT (115 atoms): 46 s on one shared H100.", "rev-vdW-DF2 relaxation of a slab, 6 runs (100 to 115 atoms): 225 to 1,241 s each on 16 vCPUs (AMD EPYC, Intel Xeon).", "rev-vdW-DF2 single point on a slab, with a search for lower electronic states, 3 runs (100 to 115 atoms): 259 to 484 s each on 16 vCPUs (AMD EPYC).", "r²SCAN+rVV10 single point on a slab, with a search for lower electronic states, 2 runs (100 to 115 atoms): 455 to 715 s each on 16 vCPUs (AMD EPYC).", "optB88-vdW single point on a slab, with a search for lower electronic states, 2 runs (100 to 115 atoms): 285 to 353 s each on 16 vCPUs (AMD EPYC).", "RPBE single point on a slab, with a search for lower electronic states, 2 runs (100 to 115 atoms): 281 to 357 s each on 16 vCPUs (AMD EPYC).", "rev-vdW-DF2 force constants of an adsorbate by finite differences in the DFT code, 3 runs (115 atoms): 1,715 to 4,023 s each on 16 vCPUs (AMD EPYC, Intel Xeon)."]}